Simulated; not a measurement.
{"formula": "Sr5Sn2", "space_group": "C2/c", "property": "relaxed structure and formation energy", "method": {"name": "r²SCAN", "program": "dft", "known_error": "On alloys and other crystals with few anions or none in our tests, it missed measured formation enthalpies by 0.05 eV per atom and volumes by 1.5% on average. Its competing phases and elements may have used any of our builds. Put on one zero, their energies agreed within 0.13 meV per atom in nine of ten, but about one magnetic run in fifty ended in another state."}, "notes": ["DFT took every step of the relaxation. No distortion of lower symmetry was looked for, except any that an order of spins or orbitals brings, so the crystal may be unstable against one.", "The values with spin–orbit coupling rest on a further run, with no atom moved. All the others leave it out.", "The hull is built from a list of measured and predicted phases of these elements, in the same method. Most of those were relaxed by a learned potential and then loosely by DFT, which in a few left the potential's cell as it was.", "A label such as Sr1 counts that element's sites, in the structure's order.", "The formation energy is relative to fcc Sr (ferromagnetic in r²SCAN, unlike the real metal; the moments lower that metal by about 8 meV per Sr atom) and grey Sn.", "Our list of phases has no other structure of this formula, so none was compared.", "r²SCAN puts grey tin, the reference for Sn, about 0.1 eV per atom too far below white tin, the metal (against the real difference in Mehl et al., arXiv:2010.07168). So a metal's formation energy can be about 0.1 eV too high for each Sn atom, as our fit to measured intermetallics also finds, with a wide scatter. That changes its energy above the hull only where elemental Sn is a competing phase."], "caution": "Some of these results are doubtful; see the notes after them.", "structure": {"cell": {"a": 18.162, "b": 7.71, "c": 8.508, "beta": 95.51}, "sites": [["Sr", "4e", 0, 0.0603, 0.25], ["Sr", "8f", 0.0893, 0.3656, 0.9297], ["Sr", "8f", 0.2238, 0.0532, 0.3112], ["Sn", "8f", 0.1062, 0.2257, 0.5591]], "relaxed_in": "r²SCAN", "before_relaxation": {"source": "a calculated one from the Alexandria database", "space_group": "C2/c", "cell": {"a": 18.23, "b": 7.673, "c": 8.541, "beta": 95.86}, "sites": [["Sr", "4e", 0, 0.0632, 0.25], ["Sr", "8f", 0.0893, 0.3645, 0.931], ["Sr", "8f", 0.2239, 0.0546, 0.3104], ["Sn", "8f", 0.107, 0.2232, 0.5613]]}}, "values": {"formation_energy_eV_per_atom": -0.591, "energy_above_hull_meV_per_atom": 54, "cohesive_energy_eV_per_atom": 2.8, "band_gap_eV": 0.0, "states_at_fermi_level_per_eV_per_atom": 0.3, "unenhanced_sommerfeld_coefficient_mJ_per_K2_per_mol_of_atoms": 0.7, "density_g_per_cm3": 3.78, "volume_Å3_per_atom": 42.35, "magnetic_order": "none", "formation_energy_with_spin_orbit_eV_per_atom": -0.593, "band_gap_with_spin_orbit_eV": 0.0, "states_at_fermi_level_with_spin_orbit_per_eV_per_atom": 0.3, "dimensions_of_bonding": 3, "is_polar": false, "nearest_neighbours_Å": {"Sr–Sn": 3.34}, "neighbours": {"Sr1": "4 Sn (2 at 3.36 and 2 at 3.44 Å) and 6 Sr (2 at 3.91, 2 at 4.05 and 2 at 4.06 Å)", "Sr2": "3 Sn (1 at 3.34, 1 at 3.37 and 1 at 3.72 Å) and 7 Sr at 3.91 to 4.24 Å", "Sr3": "3 Sn (1 at 3.41, 1 at 3.59 and 1 at 3.61 Å) and 10 Sr at 4.05 to 4.56 Å", "Sn": "8 Sr at 3.34 to 3.72 Å"}, "lowest_mixture_of_other_formulas": [{"formula": "Sr2Sn", "space_group": "Pnma", "share_of_atoms": 0.857, "formation_energy_eV_per_atom": -0.753, "structure_is_from": "the Materials Project"}, {"formula": "Sr", "share_of_atoms": 0.143}], "energy_above_that_mixture_meV_per_atom": 54}, "notes_on_the_results": {"notes": ["The states at the Fermi level are averaged over about 0.1 eV. Its bands overlap so little that this average may be what gives it most of them, so they and the Sommerfeld coefficient are only rough.", "Started from a learned potential's guess instead, DFT relaxes the crystal into another form, which isn't clearly lower.", "The relaxed crystal is itself among the listed phases, one from Alexandria.", "No moments survive from a start with parallel spins.", "It has no gap, as the valence and conduction bands overlap, by at least 0.11 eV.", "With spin–orbit coupling it has no gap, as the valence and conduction bands overlap by at least 0.11 eV. Without it there is none, as they overlap by at least 0.11 eV. The two overlaps come from different k-points, so a change in them needn't all be the coupling's."]}, "run_times": {"relaxation_and_ground_state": ["The learned potential PET-MAD, first guess at the structure, which DFT may not use (14 atoms): 11 s on 4 vCPUs (Intel Xeon).", "r²SCAN single point, 4 runs (14 atoms): from 19 s (60 k-points, light settings) to 65 s (18 k-points, spin-polarised) on 4 vCPUs (Intel Xeon), summing to 2.5 min.", "r²SCAN single point, 9 runs (14 atoms, spin-polarised, light settings): from 8 s (60 k-points) to 57 s (64 k-points) on 16 vCPUs, summing to 3.1 min.", "r²SCAN relaxation, 9 runs (14 atoms): from 14 s (72 k-points, 4 steps) to 35 s (162 k-points, spin-polarised, 2 steps) on 16 vCPUs, summing to 3.3 min.", "r²SCAN single point with band energies, 3 runs (14 atoms, 90 k-points): from 12 s (bands at 39 k-points) to 15 s (bands at 20 k-points) on 16 vCPUs (AMD EPYC), summing to 41 s.", "r²SCAN single point with density of states (14 atoms, 36 k-points, 288-point k-mesh for the density of states): 22 s on 16 vCPUs (Intel Xeon).", "r²SCAN+SOC single point with density of states (14 atoms, 36 k-points, 288-point k-mesh for the density of states): 71 s on 16 vCPUs (AMD EPYC).", "r²SCAN+SOC single point with band energies (14 atoms, 36 k-points, bands at 12 k-points): 21 s on 16 vCPUs (AMD EPYC).", "Together these used 2.6 vCPU-hours."]}}